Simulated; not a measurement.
{"formula": "Ca2Bi2Se5", "space_group": "P-3m1", "property": "point defect", "of": {"defect": "Pb on Bi's site"}, "method": {"name": "HSE06 supercell at one k-point, with the atoms held where r²SCAN+rVV10 left them after a search in PBEsol, and corrected for its size", "program": "VASP 6.6.1, with our DFT code for the band gap and the permittivities, and pydefect 0.10.1 for the correction"}, "notes": ["Charges from +1 to −1 were calculated, in a supercell of 63 atoms whose images lie 11.0 Å apart. There, at one mean-value k-point, away from Γ, VASP relaxed nine defect structures with PBEsol, and then, with r²SCAN+rVV10, the best at each charge that the defect held. A relaxation stops, often at its first step in the second functional, once it is predicted to gain under 4 meV more in the first or 8 meV in the second, and that gain is counted. One that runs out of steps may have up to 50 meV left. The size correction (after Kumagai and Oba) uses a static permittivity of 12 to 37 by axis.", "Spin–orbit coupling is left out, and could move a level in the 6p shell of Pb by half an eV or more, though hardly one in its 6s shell.", "Only the nearest neighbours are listed, so longer bonds may be left out.", "The remaining notes are on the crystal's structure and ground state.", "The ground state's two gaps alone don't show whether spin–orbit coupling has inverted the bands.", "Without spin–orbit coupling, the gap in r²SCAN+rVV10 of a compound of Pb, Bi or Po can be far wider than the real one, as it is in PbTe and Bi₂Te₃.", "With spin–orbit coupling a gap in r²SCAN+rVV10 is usually too narrow, unless the bands are inverted, so it needn't be nearer the real one than the gap without."], "caution": "Some of these results are doubtful; see the notes after them.", "structure": {"cell": {"a": 4.163, "c": 16.638}, "sites": [["Ca", "2d", "1/3", "2/3", 0.1027], ["Bi", "2c", 0, 0, 0.3227], ["Se", "1a", 0, 0, 0], ["Se", "2d", "1/3", "2/3", 0.4147], ["Se", "2d", "1/3", "2/3", 0.7955]], "relaxed_in": "r²SCAN+rVV10", "starting_structure": "a calculated one, made by putting other elements into a structure from the Materials Project or the Crystallography Open Database and relaxing it with the learned potential PET-OMat"}, "values": {"host_band_gap_eV": 1.44, "stable_charges": [0, -1], "transition_levels": [{"charges": "0/-1", "above_valence_band_eV": null, "below_conduction_band_eV": null}]}, "ground_state": {"method": "r²SCAN+rVV10", "program": "our DFT code", "energy_above_hull_meV_per_atom": 15, "magnetic_order": "none"}, "notes_on_the_results": {"notes": ["VASP then ran HSE06 on three of the defect's structures and on the perfect cell, with the atoms held. Those are the states that were stable in r²SCAN or might become so, and the hybrid hasn't tested any other charge. The valence-band top is the perfect cell's highest level, moved by r²SCAN's step from its k-point to the true top, and the gap of 1.4 eV is HSE06's by our DFT code. These values leave out spin–orbit coupling, which narrows the ground state's gap by 0.69 eV.", "A carrier is widely spread in the hybrid. In so small a cell its exchange with itself and the size correction then make its level too deep, so that isn't settled. In our tests such acceptors came out 0.15 to 0.35 eV deeper than measured.", "As the Fermi level rises through the gap, the defect's charge goes from 0 to −1. (0/−1) isn't settled, and came out 0.10 eV above the valence-band top and 1.34 eV below the conduction-band bottom. No positive state was found to be stable in the gap (though the crossing (+1/0) lies only 0.01 eV inside the valence band).", "Counting from the valence-band top, the study from r²SCAN+rVV10's energies, in the same gap, has (0/−1) not settled.", "At a charge of −1, it has 6 Se at 2.97 to 3.17 Å, where Bi had 6 Se at 2.85 to 3.11 Å. At a charge of 0, with one unpaired electron and 55% of the atoms' spin on four Se and one Pb, it has 6 Se at 2.93 to 3.18 Å, where Bi had 6 Se at 2.85 to 3.11 Å.", "At a charge of 0 a carrier has a wide orbital, which in so small a cell gains up to 0.07 eV too much by exchange with itself, so it may be bound that much less. At a charge of 0 the structure wasn't relaxed in the hybrid, and may spread the hole too far in so polar a crystal, so its level may be deeper."], "on_the_method": {"known_error": "Only two deep acceptors' levels were checked, which were 0.06 and 0.13 eV deeper than measured."}}, "run_times": {"this_property": ["Our DFT code, r²SCAN single point, 2 runs (9 atoms): 6 s (36 k-points) and 13 s (225 k-points) on 4 vCPUs (AMD EPYC).", "Our DFT code, r²SCAN single point with band energies, 2 runs (9 atoms, 36 k-points): 7 s (bands at 5 k-points) and 18 s (bands at 59 k-points) on 4 vCPUs (AMD EPYC).", "Our DFT code, HSE06 single point (9 atoms, 98 k-points): 47 s on 16 vCPUs (AMD EPYC).", "Our DFT code, r²SCAN single point with band energies (9 atoms, 98 k-points, bands at 4 k-points): 9 s on 4 vCPUs (AMD EPYC).", "Our DFT code, r²SCAN DFPT Γ-point phonons, permittivity and Born charges with their ground state (9 atoms, 144 k-points, further k-points of its own for the field's response): 55 s on 16 vCPUs (AMD EPYC).", "pydefect, finite-size charge corrections, 17 runs: 2 to 4 s each on 4 vCPUs (AMD EPYC), summing to 48 s.", "Its runs, timed or not, include those on the perfect crystal, and the semilocal search for the defect's structures."]}}